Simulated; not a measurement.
{"material": "amorphous Ta₅₀Ti₅₀ oxide", "nominal_atomic_percent": {"O": 69.23, "Ta": 15.38, "Ti": 15.38}, "how_its_cells_were_made": "The learned potential PET-MAD-S 1.6 cooled 6 melts of about 104 atoms (starting temperature 3900 to 4200 K) at 86 to 93 K/ps, with its pressure corrected to DFT's, to 45% of their starting temperature, and then to 300 K in a few ps. VASP, in r²SCAN+rVV10 without spin, then relaxed each glass's atoms and volume at 0 K. Springs kept the hot anions from pairing. So fast a quench leaves more disorder than a real glass has, and the composition may really crystallise or unmix.", "cell": "Number 3 of 6. One cell's values scatter about the glass's.", "atoms_in_the_cell": {"O": 72, "Ta": 16, "Ti": 16}, "structure": {"method": "A learned potential's quench, last relaxed in r²SCAN+rVV10 by our DFT code.", "cubic_cell_side_angstrom": 11.075, "positions_angstrom": {"O": [[9.87, 3.65, 4.24], [2.4, 4.18, 10.48], [9.94, 9.73, 9.36], [4.27, 4.5, 8.57], [1.93, 7.71, 4.52], [10.17, 1.78, 6.54], [9.68, 1.61, 2.22], [1.12, 8.62, 2.44], [7.9, 10.93, 1.51], [4.71, 5.89, 0.34], [3.31, 5.94, 2.77], [6.65, 2.98, 3.6], [4.45, 8.57, 10.68], [0.62, 0.48, 5.17], [7.45, 8.55, 10.96], [10.67, 6.54, 0.39], [5.91, 7.5, 2.03], [4.48, 4.2, 4.23], [1.36, 5.03, 4.25], [8.39, 0.89, 4.31], [10.33, 4.64, 6.99], [5.97, 5.49, 6.73], [1.03, 9.73, 8.21], [4.63, 7.0, 4.76], [7.16, 8.22, 5.53], [3.62, 10.13, 1.73], [5.52, 9.48, 3.87], [10.62, 7.37, 8.5], [0.44, 2.74, 0.09], [0.69, 1.18, 8.86], [5.06, 0.1, 10.69], [9.88, 4.33, 1.45], [6.96, 5.23, 10.5], [1.79, 3.21, 8.07], [10.36, 6.39, 3.14], [2.58, 0.72, 6.94], [1.59, 2.78, 5.46], [9.88, 7.6, 6.1], [10.24, 9.78, 4.15], [2.24, 6.81, 0.42], [0.9, 9.17, 6.06], [7.72, 3.51, 6.03], [5.83, 0.95, 7.94], [5.71, 0.9, 2.67], [5.76, 6.93, 9.26], [3.57, 1.5, 3.77], [1.23, 4.81, 1.57], [3.02, 6.94, 8.84], [3.82, 8.59, 6.85], [8.25, 8.06, 3.29], [1.98, 0.72, 11.04], [7.86, 0.11, 9.87], [2.86, 10.23, 4.66], [1.15, 0.18, 2.73], [2.6, 5.56, 6.53], [1.49, 9.36, 10.73], [0.94, 2.67, 2.83], [7.63, 2.8, 1.12], [6.9, 5.74, 4.15], [3.39, 10.0, 8.86], [5.05, 2.95, 6.28], [9.9, 8.74, 1.06], [7.94, 6.14, 1.28], [9.24, 10.04, 6.47], [0.7, 5.29, 9.23], [3.77, 2.01, 9.39], [4.04, 3.45, 1.62], [8.21, 5.99, 8.22], [6.07, 9.31, 8.39], [10.41, 0.09, 0.25], [9.56, 4.49, 10.04], [6.68, 3.48, 8.66]], "Ta": [[7.7, 1.49, 2.55], [0.25, 1.31, 1.46], [6.24, 7.57, 3.97], [0.87, 7.97, 0.74], [2.88, 6.2, 4.66], [6.19, 4.35, 5.25], [2.55, 5.21, 8.35], [6.3, 6.95, 0.26], [3.21, 5.16, 1.11], [5.11, 2.7, 8.09], [4.32, 10.71, 3.3], [8.67, 10.01, 0.03], [11.06, 4.61, 3.11], [2.01, 2.32, 9.88], [4.46, 8.29, 8.7], [2.49, 9.92, 6.9]], "Ti": [[10.53, 8.82, 7.51], [9.24, 7.23, 1.99], [8.88, 8.59, 5.11], [0.42, 10.64, 9.78], [1.08, 9.47, 4.1], [4.81, 2.8, 3.1], [1.1, 1.87, 6.9], [1.72, 1.57, 4.08], [0.23, 4.76, 11.02], [3.6, 10.2, 10.89], [6.2, 10.88, 9.23], [6.55, 5.38, 8.5], [8.33, 4.36, 0.41], [9.79, 0.25, 5.28], [9.97, 5.64, 8.46], [9.48, 3.42, 5.98]]}}, "density": {"method": "The volume that VASP's r²SCAN+rVV10 gave after the learned potential's quench.", "known_error": "It was 4% from the measured density (root mean square) in 45 oxide glasses and dense films.", "g_per_cm3": 5.88}, "thermal_conductivity": {"method": "Calculated by the harmonic theory of Allen and Feldman, in r²SCAN+rVV10 without spin, by our plane-wave PAW DFT code. That relaxed the cell's atoms again at its volume, to 0.003 eV/Å, and found its force constants by perturbation theory, at 500 eV and Γ. They were interpolated to 4×4×4 wavevectors, with the long-ranged forces of the Born charges. A mode's diffusivity sums its couplings to the others by the heat flux, and we gave that sum's delta function a Gaussian's standard deviation of 1.1 meV, which is four spacings of the lower half of the modes. The modes have Bose–Einstein statistics, and the structure is frozen at every temperature. Anharmonicity, the long free paths of sound waves, any electrons' heat and a film's interfaces are left out.", "known_error": "It usually reads low, and it failed its check on films. For about 55 bulk oxide glasses at room temperature, it gave a median 0.8 of the measured value, and 0.65 to 1.1 for eight in ten. About a quarter of those were measured as diffusivities, which we multiplied by our own heat capacities. For 19 oxide and nitride films the median was 0.8 too, but that range was 0.5 to 1.6, and it predicted the changes between one laboratory's films no better than assuming none. In–Zn and In–Ga–Zn oxides read 0.45 to 0.75, and no oxide of Hf or Zr could be checked. Other temperatures are nearly unchecked, and the cold values can be much lower still, as Si₃N₄'s was at 100 K.", "at_300_k_w_per_m_k": 0.799, "along_x_y_and_z_at_300_k_w_per_m_k": [0.795, 0.799, 0.802], "by_temperature_w_per_m_k": {"100 K": 0.388, "150 K": 0.542, "200 K": 0.654, "250 K": 0.737, "300 K": 0.799, "400 K": 0.879, "500 K": 0.925, "600 K": 0.954}}, "dielectric_response": {"method": "Perturbation theory in r²SCAN+rVV10 by our DFT code, on a shifted 2×2×2 mesh, with the ions' part from the harmonic modes at Γ. One soft mode can dominate that part in a cell.", "known_error": "These weren't themselves checked against measurements. In 356 oxide cells both constants were a median 2% above those of a method in VASP, whose static constant erred by about 25% against measured oxides. That one was 1.6 to 1.8 times too high for five of nine films with much La or Zr, and only 0.4 to 0.6 of the four highest measured constants, those of Nb₂O₅, SrTa₂O₆, LaLuO₃ and a bismuth borate.", "electronic_dielectric_constant": 4.7, "static_dielectric_constant": 24.2, "mean_born_charges_e": {"O": -2.55, "Ta": 6.54, "Ti": 4.95}}, "run_times": ["r²SCAN+rVV10 relaxation, perturbation theory with a field and Allen–Feldman sums in our DFT code (104 atoms): 638 s on 16 vCPUs (AMD EPYC)."]}